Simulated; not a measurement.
{"formula": "LiAgMnI4", "space_group": "I-4", "property": "effective masses", "method": {"name": "r²SCAN+U+rVV10 without spin–orbit coupling or phonons, as the bare bands' conductivity masses, averaged over each edge's carriers at 300 K", "program": "The DFT code and BoltzTraP2 26.3.1", "known_error": "We have no test on magnets, whose masses depend strongly on the functional and the U."}, "notes": ["A carrier's mass is the harmonic mean over directions.", "The distance to the next band is the least at one k-point, among the states within 0.1 eV of the edge.", "A density-of-states mass is that of one band with both spins which would hold as many carriers.", "Spin–orbit coupling on its heavy atoms can change the masses markedly.", "The moments are held in their order, which a real crystal may have lost at 300 K. Another order, even of nearly the same energy, can halve or double a heavy mass.", "These masses can depend strongly on the U, and with the same U two codes differed by a quarter in one of our tests. Real carriers in such a crystal may hop as small polarons, which are left out.", "The remaining notes are on the crystal's structure and ground state.", "In our tests on five chlorides and bromides, the gap in r²SCAN with a U was up to 1.5 eV too narrow.", "With spin–orbit coupling a gap in r²SCAN+U+rVV10 is usually too narrow, so it needn't be nearer the real one than the gap without.", "r²SCAN+U+rVV10 can choose the wrong magnetic order, or give one to a crystal that really has none."], "caution": "The crystal's structure or ground state is in some doubt; see the notes after the results.", "values": {"electron_mass_mₑ": 1.0, "electron_masses_by_direction_mₑ": {"in the ab plane": 1.0, "along c": 0.99}, "electron_density_of_states_mass_mₑ": 0.49, "effective_density_of_conduction_states_at_300_K_per_cm3": 8.6e+18, "conduction_bottom_at": "Γ", "distance_to_the_next_conduction_band_of_its_spin_eV": 0.05, "distance_to_the_conduction_bottom_of_the_other_spin_eV": 0.08, "hole_mass_mₑ": 1.3, "hole_masses_by_direction_mₑ": {"in the ab plane": 1.3, "along c": 1.3}, "hole_density_of_states_mass_mₑ": 1.9, "effective_density_of_valence_states_at_300_K_per_cm3": 6.5e+19, "valence_top_at": "Γ", "distance_to_the_next_valence_band_of_its_spin_eV": 0.0, "distance_to_the_valence_top_of_the_other_spin_eV": 0.41}, "structure": {"cell": {"a": 6.331, "c": 12.41}, "sites": [["Li", "2a", 0, 0, 0], ["Ag", "2b", 0, 0, 0.5], ["Mn", "2c", 0, 0.5, 0.25], ["I", "8g", 0.2513, 0.2359, 0.1329]], "relaxed_in": "r²SCAN+U+rVV10 (U = 1.7 eV on Mn)", "starting_structure": "a calculated one from the Alexandria database"}, "ground_state": {"method": "r²SCAN+U+rVV10", "program": "dft", "energy_above_hull_meV_per_atom": 33, "magnetic_order": "ferromagnetic", "kind_of_order_is_decided_in_this_method": false}, "notes_on_the_results": {"notes": ["The remaining notes are on the crystal's structure and ground state.", "The magnetic order is undecided, since the lowest states are too close to rank with confidence.", "The gap depends on the order: in r²SCAN+U+rVV10 and on the same k-points, another state, with opposed spins and no net moment, has a gap that is 0.27 eV wider."]}, "run_times": {"this_property": ["r²SCAN+U+rVV10 single point with band energies, 6 runs (7 atoms, 144 k-points, spin-polarised): from 17 s (bands at 34 k-points) to 48 s (bands at 262 k-points) on 16 vCPUs (Intel Xeon), summing to 3.8 min.", "BoltzTraP2, band interpolation and Boltzmann transport (7 atoms, 13 bands, 598 irreducible k-points): 24 s on 4 vCPUs (Intel Xeon).", "Together these used 63 vCPU-minutes."]}}